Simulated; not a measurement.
{"formula": "Sb2S3", "space_group": "P-1", "property": "point defect", "of": {"defect": "F on S's site", "site": ["S", "2i", 0.0593, 0.0904, 0.3766]}, "method": {"name": "HSE06 supercell at one k-point, with the atoms held where r²SCAN+rVV10 left them after a search in PBEsol, and corrected for its size", "program": "VASP 6.6.1, with our DFT code for the band gap and the permittivities, and pydefect 0.10.1 for the correction"}, "notes": ["Only the nearest neighbours are listed, so longer bonds may be left out.", "The remaining notes are on the crystal's structure and ground state.", "The gap in r²SCAN+rVV10 is typically 20 to 30% too narrow, by our tests."], "caution": "Some of these results are doubtful; see the notes after them.", "values": {"host_band_gap_eV": 2.44, "stable_charges": [1, 0, -1], "transition_levels": [{"charges": "+1/0", "above_valence_band_eV": 1.5, "below_conduction_band_eV": 0.94}, {"charges": "0/-1", "above_valence_band_eV": 1.65, "below_conduction_band_eV": 0.79}]}, "structure": {"cell": {"a": 6.211, "b": 8.804, "c": 10.501, "alpha": 100.19, "beta": 97.85, "gamma": 89.09}, "sites": [["Sb", "2i", 0.0624, 0.1378, 0.1507], ["Sb", "2i", 0.1632, 0.8184, 0.3454], ["Sb", "2i", 0.42, 0.6965, 0.6632], ["Sb", "2i", 0.3882, 0.3664, 0.8343], ["S", "2i", 0.0593, 0.0904, 0.3766], ["S", "2i", 0.0383, 0.27, 0.8752], ["S", "2i", 0.2321, 0.394, 0.2366], ["S", "2i", 0.2777, 0.4308, 0.6141], ["S", "2i", 0.3106, 0.7678, 0.8841], ["S", "2i", 0.4879, 0.892, 0.2608]], "relaxed_in": "r²SCAN+rVV10", "starting_structure": "a guess, made by putting other elements into another crystal's structure, and relaxing or resizing it with learned potentials"}, "ground_state": {"method": "r²SCAN+rVV10", "program": "our DFT code", "energy_above_hull_meV_per_atom": 39, "magnetic_order": "none"}, "notes_on_the_results": {"notes": ["Charges from +1 to −1 were calculated, in a supercell of 60 atoms whose images lie 10.9 Å apart. There, at one mean-value k-point, away from Γ, VASP relaxed 14 defect structures with PBEsol, and then, with r²SCAN+rVV10, the best at each charge that the defect held. A relaxation stops, often at its first step in the second functional, once it is predicted to gain under 4 meV more in the first or 8 meV in the second, and that gain is counted. One that runs out of steps may have up to 50 meV left. The size correction (after Kumagai and Oba) uses a static permittivity of 8.0 to 12.2 by axis. Of three sites it is on the one that is lowest at a charge of +1, by 0.11 and 0.21 eV in PBEsol. Its other charges were started only there, and on another site its levels may differ. Of the six sites that S has, only three were calculated.", "VASP then ran HSE06 on four of the defect's structures and on the perfect cell, with the atoms held. Those are the states that were stable in r²SCAN or might become so, and the hybrid hasn't tested any other charge. The valence-band top is the perfect cell's highest level, moved by r²SCAN's step from its k-point to the true top, and the gap of 2.4 eV is HSE06's by our DFT code. These values leave out spin–orbit coupling, which narrows the ground state's gap by 0.03 eV.", "As the Fermi level rises through the gap, the defect's charge goes from +1 to 0, then −1. (+1/0) lies 1.50 eV above the valence-band top and 0.94 eV below the conduction-band bottom. (0/−1) lies 1.65 eV above the valence-band top and 0.79 eV below the conduction-band bottom.", "Counting from the valence-band top, the study from r²SCAN+rVV10's energies, in the same gap, has (+1/0) at 1.41 eV; (0/−1) at 1.60 eV. That study's energy at a charge of 0 isn't plain r²SCAN's, whose self-interaction tends to spread a carrier. The trapped electron's energy is taken from its orbital, as calculated in the same structure without that carrier.", "At a charge of +1, it has 2 Sb at 2.02 to 2.57 Å, where S had 2 Sb at 2.45 to 2.48 Å, and lies 0.8 Å off the site. At a charge of 0, with one unpaired electron and 71% of the atoms' spin on one Sb, it has 1 Sb at 2.00 Å, where S had 2 Sb at 2.45 to 2.48 Å (of which 1 Sb is now 2.97 Å away), and lies 0.6 Å off the site. At a charge of −1, it has 3 Sb at 2.39 to 2.52 Å, where S had 2 Sb at 2.45 to 2.48 Å (of which 1 Sb is now 3.32 Å away), and lies 1.3 Å off the site, and one Sb atom has moved 1.1 Å towards the defect's site.", "With self-interaction taken out, the study in r²SCAN traps an electron 1.03 eV from the conduction-band bottom, at a charge of 0. Methods can differ by half an eV or more on such a carrier, even on one structure.", "The charge 0 is stable by only 0.07 eV, which is within this method's error, so it may not be stable at all. HSE06 often makes so wide a gap too narrow, by a few tenths of an eV or, in the widest, by over 2 eV, so levels may lie further from one edge or both than is given, and one just inside the true gap may be missed.", "The remaining notes are on the crystal's structure and ground state.", "The crystal lies 39 meV per atom above another structure of this formula, one from the Materials Project in space group Pnma, whose strongest bonds, judged by their lengths, form chains."], "on_the_method": {"known_error": "Twenty donors' levels were 0.13 eV from measured ones on average, but the eight deeper than 0.1 eV were 0.3 off and the worst 1.2."}}, "run_times": {"this_property": ["Our DFT code, r²SCAN single point (20 atoms, 24 k-points): 18 s on 4 vCPUs (AMD EPYC).", "Our DFT code, r²SCAN single point (20 atoms, 72 k-points): 14 s on 16 vCPUs (AMD EPYC).", "Our DFT code, r²SCAN single point with band energies, 3 runs (20 atoms, 24 k-points): from 9 s (bands at 15 k-points) to 14 s (bands at 45 k-points) on 16 vCPUs (AMD EPYC), summing to 36 s.", "Our DFT code, HSE06 single point with band energies (20 atoms, 24 k-points, bands at 4 k-points): 4.2 min on 32 vCPUs (AMD EPYC).", "Our DFT code, r²SCAN single point with band energies (20 atoms, 40 k-points, bands at 4 k-points): 11 s on 16 vCPUs (AMD EPYC).", "Our DFT code, r²SCAN DFPT Γ-point phonons, permittivity and Born charges with their ground state (20 atoms, 36 k-points, further k-points of its own for the field's response): 2.2 min on 16 vCPUs (AMD EPYC).", "pydefect, finite-size charge corrections, 18 runs: 2 to 4 s each on 4 vCPUs, summing to 50 s.", "Its runs, timed or not, include those on the perfect crystal, and the semilocal search for the defect's structures."]}}